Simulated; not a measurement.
{"formula": "W2MoTe2S4", "space_group": "P-6m2", "property": "relaxed structure and formation energy", "method": {"name": "r²SCAN+rVV10", "program": "our DFT code", "known_error": "On layered crystals in our tests, it missed measured formation enthalpies by 0.08 eV per atom and volumes by 1.9% on average. Its competing phases and elements may have used any of our builds. Put on one zero, their energies agreed within 0.13 meV per atom in nine of ten, but about one magnetic run in fifty ended in another state."}, "notes": ["The values with spin–orbit coupling rest on a further run, with no atom moved. All the others leave it out. In our tests on six compounds, our DFT code and VASP differed by 0.01 eV per atom on average in the coupling's effect on the formation energy. The states at the Fermi level that it has with the coupling are averaged over about 0.1 eV.", "The hull is built from a list of measured and predicted phases of these elements, in the same method. Most of those were relaxed by a learned potential and then loosely by DFT, which in a few left the potential's cell as it was.", "In our tests the cohesive energies of 22 transition metals missed by 0.4 eV per atom on average, and a compound carries its elements' errors in proportion.", "A label such as S1 counts that element's sites, in the structure's order.", "Through its 6 S, W shares edges with 6 W. Through its 6 Te, Mo shares edges with 6 Mo.", "The formation energy is relative to bcc W, bcc Mo, trigonal Te and orthorhombic S₈."], "caution": "Some of these results are doubtful; see the notes after them.", "values": {"formation_energy_eV_per_atom": -0.626, "energy_above_hull_meV_per_atom": 87, "cohesive_energy_eV_per_atom": 5.08, "band_gap_eV": 0.06, "gap_is_direct": false, "least_direct_gap_eV": 0.48, "density_g_per_cm3": 7.46, "volume_Å3_per_atom": 20.94, "magnetic_order": "none", "formation_energy_with_spin_orbit_eV_per_atom": -0.606, "band_gap_with_spin_orbit_eV": 0.0, "states_at_fermi_level_with_spin_orbit_per_eV_per_atom": 0.03, "dimensions_of_bonding": 2, "is_polar": false, "nearest_neighbours_Å": {"W–S": 2.43, "Mo–Te": 2.68}, "neighbours": {"W": "6 S at 2.43 Å and 6 W at 3.28 Å [WS₆ trigonal prism]", "Mo": "6 Te at 2.68 Å and 6 Mo at 3.28 Å [MoTe₆ trigonal prism]", "Te": "3 Mo at 2.68 Å", "S1": "3 W at 2.43 Å", "S2": "3 W at 2.43 Å"}, "lowest_mixture_of_other_formulas": [{"formula": "WS2", "space_group": "P6_3/mmc", "share_of_atoms": 0.667, "formation_energy_eV_per_atom": -0.916, "structure_is_from": "the Materials Project"}, {"formula": "MoTe2", "space_group": "P6_3/mmc", "share_of_atoms": 0.333, "formation_energy_eV_per_atom": -0.306, "structure_is_from": "the Materials Project"}], "energy_above_that_mixture_meV_per_atom": 87}, "structure": {"cell": {"a": 3.275, "c": 20.287}, "sites": [["W", "2g", 0, 0, 0.3333], ["Mo", "1c", "1/3", "2/3", 0], ["Te", "2g", 0, 0, 0.0938], ["S", "2h", "1/3", "2/3", 0.2579], ["S", "2h", "1/3", "2/3", 0.4086]], "relaxed_in": "r²SCAN+rVV10", "before_relaxation": {"source": "a calculated one from the Alexandria database", "space_group": "P-6m2", "cell": {"a": 3.297, "c": 22.798}, "sites": [["W", "2g", 0, 0, 0.3277], ["Mo", "1c", "1/3", "2/3", 0], ["Te", "2g", 0, 0, 0.0841], ["S", "2h", "1/3", "2/3", 0.2603], ["S", "2h", "1/3", "2/3", 0.3951]]}}, "notes_on_the_results": {"notes": ["DFT reaches this structure both by itself and after a learned potential has taken the relaxation's first steps. No distortion of lower symmetry was looked for, except any that an order of spins or orbitals brings, so the crystal may be unstable against one.", "With a gap as narrow as this crystal's, r²SCAN+rVV10 can put the wrong valley lowest, as it does in Ge.", "The strongest bonds, judged by their lengths, form layers, and the shortest contact between those is S–S at 3.71 Å.", "Another structure of this formula, one from the Materials Project in space group P3m1, lies 1 meV per atom above the crystal, which counts as a tie, and has nearly the same volume.", "No lower state came from starting with parallel spins.", "The band gap is indirect, from L to K. The least direct gap lies at H.", "With spin–orbit coupling it has no gap, as the valence and conduction bands overlap by at least 0.02 eV.", "In r²SCAN+rVV10, a gap as narrow as this crystal's is often half the real one, or less."]}, "run_times": {"relaxation_and_ground_state": ["The learned potential PET-MAD, first guess at the structure, which DFT may not use (9 atoms): 18 s on 4 vCPUs (AMD EPYC).", "Our DFT code, r²SCAN+rVV10 single point, 8 runs (9 atoms): from 7 s (49 k-points, spin-polarised) to 11 s (242 k-points, spin-polarised, light settings) on 4 vCPUs (AMD EPYC), summing to 73 s.", "Our DFT code, r²SCAN+rVV10 relaxation, 3 runs (9 atoms): from 7 s (98 k-points, 2 steps) to 21 s (162 k-points, 7 steps) on 4 vCPUs (AMD EPYC), summing to 39 s.", "Our DFT code, r²SCAN+rVV10 relaxation, 2 runs (9 atoms): 11 s (242 k-points, 5 steps) and 16 s (675 k-points, 4 steps) on 16 vCPUs (Intel Xeon).", "Our DFT code, r²SCAN+rVV10 single point with band energies (9 atoms, 288 k-points, bands at 140 k-points): 22 s on 16 vCPUs (Intel Xeon).", "Our DFT code, r²SCAN+rVV10 single point with band energies (9 atoms, 288 k-points, bands at 23 k-points): 10 s on 4 vCPUs (AMD EPYC).", "Our DFT code, r²SCAN+rVV10+SOC single point with band energies (9 atoms, 200 k-points, bands at 12 k-points): 15 s on 16 vCPUs (Intel Xeon).", "Our DFT code, r²SCAN+rVV10+SOC single point with density of states (9 atoms, 162 k-points, 1,296-point k-mesh for the density of states): 39 s on 16 vCPUs (AMD EPYC).", "Together these used 37 vCPU-minutes."]}}